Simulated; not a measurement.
{"formula": "Sc2SeS", "space_group": "R-3m", "property": "band gap", "method": {"name": "HSE06, without phonons or spin–orbit coupling", "program": "dft", "known_error": "In our tests HSE06 closed several narrow gaps, of up to 0.3 eV, and an optical one of 0.75 eV. A zero can also be false where the real crystal has a lower symmetry."}, "notes": ["The calculation keeps the crystal's symmetry, so it could miss a gap that needs orbitals or charges to order, or atoms to pair."], "caution": "The crystal's structure or ground state is in some doubt; see the notes after the results.", "values": {"band_gap_eV": 0.0}, "structure": {"cell": {"a": 3.764, "c": 18.597}, "sites": [["Sc", "6c", 0, 0, 0.2398], ["Se", "3a", 0, 0, 0], ["S", "3b", 0, 0, 0.5]], "relaxed_in": "r²SCAN", "starting_structure": "a calculated one from the Alexandria database"}, "ground_state": {"method": "r²SCAN", "program": "dft", "energy_above_hull_meV_per_atom": 41, "band_gap_eV": 0.0, "magnetic_order": "none"}, "notes_on_the_results": {"notes": ["The remaining notes are on the crystal's structure and ground state.", "The crystal lies 41 meV per atom above another structure of this formula, one built by analogy with a form of Sc₂CSe, in space group P6_3/mmc."]}, "run_times": {"this_property": ["HSE06 single point with band energies (4 atoms, 196 k-points, bands at 6 k-points): 47 s on 16 vCPUs (AMD EPYC)."]}}